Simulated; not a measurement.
{"formula": "Ca2Cu[B(OH)4]2(OH)4", "space_group": "P-1", "property": "band gap", "method": {"name": "HSE06, without phonons or spin–orbit coupling", "program": "dft", "known_error": "In our tests on nine magnetic oxides of copper, HSE06's gap was always wider than the measured one, by 1.4 eV on average."}, "notes": ["The least direct gap is taken within one spin.", "Excitations within a partly filled d shell can absorb light far below this gap.", "Coordinates of k are in the reciprocal axes of the conventional cell.", "The remaining notes are on the crystal's structure and ground state.", "r²SCAN can choose the wrong magnetic order, or give one to a crystal that really has none."], "caution": "The crystal's structure or ground state is in some doubt; see the notes after the results.", "structure": {"cell": {"a": 5.615, "b": 7.95, "c": 11.436, "alpha": 83.86, "beta": 88.14, "gamma": 70.13}, "sites": [["Ca", "2i", 0.222, 0.2567, 0.4962], ["Ca", "2i", 0.2338, 0.2588, 0.9956], ["Cu", "2i", 0.0067, 0.5016, 0.7474], ["H", "2i", 0.0454, 0.1294, 0.7734], ["H", "2i", 0.0451, 0.1263, 0.2718], ["H", "2i", 0.2002, 0.669, 0.8672], ["H", "2i", 0.2231, 0.6626, 0.3629], ["H", "2i", 0.1888, 0.8848, 0.0675], ["H", "2i", 0.1936, 0.8864, 0.5664], ["H", "2i", 0.2836, 0.5537, 0.1056], ["H", "2i", 0.305, 0.5498, 0.6014], ["H", "2i", 0.4228, 0.3356, 0.2787], ["H", "2i", 0.4536, 0.4651, 0.7736], ["H", "2i", 0.473, 0.2259, 0.7325], ["H", "2i", 0.4987, 0.9468, 0.768], ["B", "2i", 0.248, 0.9079, 0.8892], ["B", "2i", 0.2556, 0.9069, 0.3877], ["O", "2i", 0.0922, 0.7938, 0.8745], ["O", "2i", 0.0927, 0.094, 0.3549], ["O", "2i", 0.096, 0.0972, 0.856], ["O", "2i", 0.113, 0.7866, 0.3691], ["O", "2i", 0.1356, 0.5202, 0.0976], ["O", "2i", 0.1541, 0.5194, 0.593], ["O", "2i", 0.3259, 0.4276, 0.3286], ["O", "2i", 0.3213, 0.8983, 0.0134], ["O", "2i", 0.3335, 0.4341, 0.8271], ["O", "2i", 0.325, 0.9005, 0.5119], ["O", "2i", 0.4837, 0.8479, 0.8233], ["O", "2i", 0.4984, 0.8612, 0.3246]], "relaxed_in": "r²SCAN", "starting_structure": "a measured one from the Crystallography Open Database"}, "values": {"band_gap_eV": 4.13, "gap_type": "between opposite spins", "valence_top_at": "Γ", "conduction_bottom_at": "zone-boundary point k = (0.5, 0, 0)", "least_direct_gap_eV": 5.26, "least_direct_gap_at": "zone-boundary point k = (0.5, 0, 0)", "sizes_of_the_largest_moments_within_atomic_spheres_μB": {"Cu": 0.73}}, "ground_state": {"method": "r²SCAN", "program": "dft", "energy_above_hull_meV_per_atom": 0, "band_gap_eV": 1.77, "magnetic_order": "ferromagnetic", "kind_of_order_is_decided_in_this_method": false}, "notes_on_the_results": {"notes": ["The valence top is in the majority spin, and the conduction bottom in the other.", "The remaining notes are on the crystal's structure and ground state.", "Another structure of this formula, a measured one (COD 9001028) in space group P-1 too but with its atoms arranged differently, lies 7 meV per atom above the crystal.", "The magnetic order is undecided, since the lowest states are too close to rank with confidence.", "The gap depends on the order: in r²SCAN and on the same k-points, another state, with opposed spins and no net moment, has a gap that is 0.20 eV wider."]}, "run_times": {"this_property": ["HSE06 single point with band energies (58 atoms, 18 k-points, bands at 6 k-points, spin-polarised): 53 s on 16 vCPUs (AMD EPYC)."]}}